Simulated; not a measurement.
{"material": "amorphous SiO₂/largely crystalline HfO₂ with an oxide layer of Yb", "family": "dipole layers between amorphous silica and largely crystalline hafnia", "design": {"dopant": "Yb", "codopant": null, "share": 50}, "added_cations_1e14_per_cm2": {"Yb": 7.26}, "method": "Learned potentials made this structure. NEP89 quenched the two films, and PET-MAD relaxed them, and then, with every mass set to 25 u, melted the middle of the stack at 5000 K, held it at 3200 K for 4.5 ps, cooled it to 1400 K in 9 ps and then to 100 K, and relaxed it. r²SCAN in VASP at 420 eV (PAW, Γ point, dipole correction) then relaxed it for up to 12 steps, towards 0.12 eV/Å. Atoms tagged 0 stayed where the potentials put them, and those tagged 2 moved as one body. A threshold shift is the vacuum step of a blank, which is the same stack with a layer of HfO₂, less this stack's. The learned potential is poor for open 4f shells, so it melted Lu in place of Yb, and only the DFT relaxation tells the two apart. There Yb is trivalent, with its 4f electrons held in the core, so their levels are left out of the gap. Our DFT code has no PAW file of Eu, Gd or Yb with 4f in the core, so VASP calculated these cells. The undoped ones are our DFT code's.", "check_against_measurements": "This method missed its check: for six elements, differences between mean shifts were 0.32 V off, where 0.25 was allowed and predicting no change gives 0.44. That supports a large change's direction, and not its size. The other quantities are unchecked. No measured shift was compared for Yb.", "limits": "There is no silicon channel, gate metal or fixed charge, and the layer was put at the interface by hand. The potentials have no explicit long-range electrostatics. PET-MAD's energies favour large dipoles more than r²SCAN's do, so it probably exaggerates differences between layers. The slab's free faces can set its gap. The melt's height is fixed by an assumed volume for each oxide, which the added thickness mostly repeats.", "note": "This is one small glass. Its step scatters from glass to glass by 0.6 to 1.2 V, depending on the layer, so only the mean of many is a prediction. A state's shares are of its weight inside VASP's PAW spheres, and another division would give other shares.", "zero_of_the_shifts": "The blank only adds HfO₂ to HfO₂, which should shift nothing, yet its vacuum step lies 0.26 ± 0.05 V from that of the stack with no layer, for an unknown cause. So the zero of these shifts is unsure by about that much, and those from the blank were mostly more negative than the measured ones.", "threshold_shift_of_all_cells_V": {"mean": -0.272, "standard_error": 0.088, "cells": 127, "mean_from_the_stack_with_no_layer": -0.004}, "r2SCAN": {"vacuum_step_hafnia_less_silica_eV": -0.986, "slab_gap_eV": 4.57, "highest_filled_state_shares": {"Si": 0.0, "O": 0.95, "Hf": 0.05, "Yb": 0.0}, "lowest_empty_state_shares": {"Si": 0.0, "O": 0.16, "Hf": 0.81, "Yb": 0.03}, "threshold_shift_V": -0.707, "largest_force_left_eV_per_angstrom": 0.343, "dopants": {"Yb": {"effective_coordination_number": 4.98, "oxygen_bond_angstrom": 2.196, "share_of_its_oxygens_on_Si": 0.5, "share_of_its_oxygens_on_Hf": 0.53}}, "Si_O_Si_bridges": 41, "oxygens_on_one_Si": 14, "O_O_bonds": 0}, "structure_from_the_learned_potentials": {"cell_angstrom": [10.5, 10.5, 29.0], "elements": "Si O O O O O Si O O O O O Si Si O Si O O O Si O O O Si O Si Si Si O O Si Si O Si Si Si O O O Si Si O Si O O Si O O O O O Si O Si O O O O Si O Si O Si O O O O O O O O O O O O O O O Hf Hf O O O O O Hf Hf Hf Hf O O O O O O O Hf O Hf Hf O Hf O Hf Hf O O O O O Hf O O O O O O Hf O O O Hf O O Hf Hf O Hf O O Hf O Hf Hf O Hf O O O O O O Hf Hf O Yb O Yb Yb Yb O Yb O O O O O O O Yb O Yb Yb O", "tags": "11011111001111111000010010000111011000100000100000101010101000101110011111122212122121211121221121222221222111211212211212111112221221221112221111111111111111111111", "positions_angstrom": [[10.092, 1.927, 11.741], [1.282, 7.488, 12.546], [5.498, 1.942, 7.775], [7.917, 8.7, 13.582], [8.962, 0.799, 11.933], [3.746, 7.87, 9.844], [2.567, 6.809, 9.448], [4.524, 0.704, 14.591], [8.62, 5.064, 6.675], [3.021, 6.167, 7.981], [5.595, 1.303, 12.089], [7.923, 5.342, 11.954], [5.192, 8.149, 10.454], [8.156, 1.964, 14.865], [3.868, 6.883, 12.991], [8.828, 4.492, 13.022], [6.041, 6.905, 11.034], [2.45, 4.68, 5.772], [6.457, 4.384, 8.004], [3.416, 8.642, 6.236], [3.221, 0.674, 7.415], [8.023, 5.94, 9.333], [1.993, 8.897, 7.032], [6.089, 3.212, 6.953], [7.221, 9.234, 16.419], [8.752, 9.887, 7.297], [2.376, 6.126, 6.466], [6.188, 8.374, 7.787], [5.011, 3.895, 5.949], [4.053, 1.258, 9.851], [2.396, 6.364, 12.42], [4.358, 0.547, 11.301], [9.232, 0.253, 5.998], [7.663, 6.509, 10.836], [2.52, 4.623, 14.908], [0.744, 7.982, 7.559], [3.233, 3.182, 7.768], [9.786, 8.64, 7.47], [1.151, 7.555, 9.097], [7.53, 5.58, 7.791], [8.826, 3.444, 6.576], [0.48, 1.343, 7.615], [0.002, 1.269, 6.056], [3.533, 9.895, 5.206], [2.48, 5.911, 10.808], [3.462, 3.5, 6.168], [7.404, 2.807, 6.105], [4.726, 8.61, 7.169], [8.807, 0.345, 8.616], [3.287, 2.171, 5.261], [1.597, 10.432, 15.144], [3.953, 1.818, 8.317], [0.84, 1.681, 12.707], [2.821, 0.724, 5.809], [5.404, 3.128, 14.101], [9.991, 2.781, 5.648], [3.109, 0.505, 12.24], [9.069, 2.975, 8.118], [4.713, 6.63, 14.365], [6.768, 6.92, 7.369], [9.789, 1.638, 8.675], [0.836, 6.633, 6.628], [5.574, 1.62, 13.731], [7.237, 9.408, 7.123], [5.128, 9.532, 11.345], [10.417, 1.912, 10.126], [9.64, 3.463, 12.1], [3.229, 7.18, 5.555], [1.272, 0.677, 5.294], [8.522, 7.838, 11.215], [8.121, 3.506, 14.177], [6.216, 8.724, 9.332], [1.067, 3.724, 18.086], [3.737, 10.376, 17.886], [8.834, 1.887, 20.082], [9.972, 5.446, 23.745], [1.915, 5.452, 23.784], [7.483, 3.704, 21.976], [2.298, 5.4, 18.307], [0.767, 0.197, 23.365], [9.827, 8.061, 15.314], [10.009, 3.696, 21.788], [1.916, 8.946, 23.784], [6.296, 3.916, 17.908], [4.716, 5.458, 23.726], [10.23, 0.19, 19.646], [3.347, 8.951, 22.25], [10.275, 3.658, 19.659], [2.322, 8.865, 18.503], [6.075, 8.998, 19.872], [4.718, 1.957, 23.728], [3.572, 8.995, 20.111], [10.009, 7.198, 21.788], [4.758, 7.203, 21.768], [6.294, 0.285, 18.069], [4.99, 8.006, 15.214], [8.6, 5.454, 22.272], [3.606, 1.886, 19.997], [8.599, 1.954, 22.272], [0.767, 7.199, 23.367], [7.485, 7.206, 21.977], [6.008, 0.206, 23.36], [4.716, 8.955, 23.724], [2.284, 1.244, 13.942], [0.768, 3.698, 23.367], [2.229, 0.198, 21.966], [4.756, 3.701, 21.772], [0.851, 1.871, 19.807], [1.053, 10.468, 17.92], [8.864, 5.526, 20.122], [6.009, 3.705, 23.359], [6.211, 6.018, 14.257], [7.976, 5.633, 16.349], [7.156, 5.456, 23.789], [6.122, 2.066, 19.768], [2.231, 3.701, 21.97], [9.972, 8.954, 23.744], [7.582, 2.034, 18.349], [9.535, 1.252, 15.077], [1.918, 1.947, 23.784], [3.573, 7.217, 18.156], [6.009, 7.206, 23.357], [6.106, 5.46, 19.91], [8.968, 7.245, 18.1], [4.984, 7.19, 19.641], [7.603, 5.507, 18.457], [1.04, 7.234, 17.92], [3.348, 1.95, 22.252], [7.159, 1.957, 23.794], [7.481, 0.207, 21.978], [4.941, 3.77, 19.576], [7.156, 8.957, 23.79], [3.347, 5.453, 22.252], [4.951, 0.255, 19.635], [2.228, 7.201, 21.965], [8.599, 8.956, 22.271], [8.851, 8.97, 20.091], [0.889, 5.488, 19.816], [3.568, 5.446, 20.063], [4.756, 0.204, 21.771], [9.976, 1.948, 23.741], [10.007, 0.194, 21.785], [10.249, 7.204, 19.686], [7.529, 8.998, 18.433], [0.9, 8.916, 19.944], [6.315, 4.258, 15.623], [3.617, 3.794, 18.043], [2.3, 1.974, 18.248], [9.781, 7.637, 13.05], [5.182, 9.924, 16.209], [2.091, 5.072, 13.388], [10.26, 10.099, 16.098], [7.095, 1.003, 14.011], [4.009, 5.357, 15.197], [6.409, 7.225, 18.123], [9.558, 5.668, 13.903], [2.506, 3.006, 14.983], [8.914, 0.225, 18.046], [1.622, 5.34, 16.072], [10.141, 6.248, 16.256], [7.352, 2.28, 16.241], [7.455, 9.977, 12.094], [7.391, 7.55, 15.247], [8.827, 3.727, 18.265]]}, "structure_after_r2SCAN": {"cell_angstrom": [10.5, 10.5, 29.0], "elements": "Si O O O O O Si O O O O O Si Si O Si O O O Si O O O Si O Si Si Si O O Si Si O Si Si Si O O O Si Si O Si O O Si O O O O O Si O Si O O O O Si O Si O Si O O O O O O O O O O O O O O O Hf Hf O O O O O Hf Hf Hf Hf O O O O O O O Hf O Hf Hf O Hf O Hf Hf O O O O O Hf O O O O O O Hf O O O Hf O O Hf Hf O Hf O O Hf O Hf Hf O Hf O O O O O O Hf Hf O Yb O Yb Yb Yb O Yb O O O O O O O Yb O Yb Yb O", "tags": "11011111001111111000010010000111011000100000100000101010101000101110011111122212122121211121221121222221222111211212211212111112221221221112221111111111111111111111", "positions_angstrom": [[10.01, 2.042, 11.681], [1.018, 7.368, 12.343], [5.498, 1.942, 7.775], [7.672, 8.798, 13.35], [8.875, 0.923, 11.87], [3.65, 7.857, 9.839], [2.509, 6.777, 9.424], [4.338, 0.895, 14.418], [8.62, 5.064, 6.675], [3.021, 6.167, 7.981], [5.441, 1.32, 11.939], [8.048, 5.721, 11.978], [5.09, 8.16, 10.43], [7.955, 2.154, 14.693], [3.604, 6.959, 12.832], [8.81, 4.613, 12.939], [5.974, 6.904, 10.936], [2.45, 4.68, 5.772], [6.457, 4.384, 8.004], [3.416, 8.642, 6.236], [3.221, 0.674, 7.415], [8.034, 5.955, 9.314], [1.993, 8.897, 7.032], [6.089, 3.212, 6.953], [6.908, 9.51, 16.133], [8.752, 9.887, 7.297], [2.376, 6.126, 6.466], [6.188, 8.374, 7.787], [5.011, 3.895, 5.949], [3.949, 1.245, 9.82], [2.19, 6.295, 12.288], [4.176, 0.52, 11.257], [9.232, 0.253, 5.998], [7.619, 6.69, 10.718], [2.353, 4.709, 14.826], [0.744, 7.982, 7.559], [3.233, 3.182, 7.768], [9.786, 8.64, 7.47], [1.107, 7.542, 9.089], [7.53, 5.58, 7.791], [8.826, 3.444, 6.576], [0.48, 1.343, 7.615], [0.002, 1.269, 6.056], [3.533, 9.895, 5.206], [2.383, 5.806, 10.713], [3.462, 3.5, 6.168], [7.404, 2.807, 6.105], [4.726, 8.61, 7.169], [8.807, 0.345, 8.616], [3.287, 2.171, 5.261], [1.372, 10.497, 14.939], [3.953, 1.818, 8.317], [0.735, 1.898, 12.692], [2.821, 0.724, 5.809], [5.19, 3.282, 13.801], [9.991, 2.781, 5.648], [2.919, 0.54, 12.186], [9.069, 2.975, 8.118], [4.468, 6.768, 14.191], [6.768, 6.92, 7.369], [9.789, 1.638, 8.675], [0.836, 6.633, 6.628], [5.419, 1.76, 13.534], [7.237, 9.408, 7.123], [4.962, 9.526, 11.33], [10.438, 1.934, 10.104], [9.492, 3.585, 11.914], [3.229, 7.18, 5.555], [1.272, 0.677, 5.294], [8.398, 8.086, 10.981], [7.924, 3.664, 13.962], [6.122, 8.774, 9.325], [0.634, 4.102, 17.722], [3.368, 10.641, 17.57], [8.442, 2.154, 19.754], [9.572, 5.748, 23.384], [1.514, 5.753, 23.423], [7.082, 4.005, 21.615], [1.939, 5.729, 18.036], [0.366, 0.498, 23.004], [9.544, 8.172, 15.058], [9.609, 3.997, 21.426], [1.516, 9.247, 23.423], [5.914, 4.165, 17.595], [4.316, 5.759, 23.365], [9.866, 0.5, 19.316], [2.947, 9.252, 21.888], [9.893, 3.976, 19.324], [1.944, 9.167, 18.189], [5.672, 9.285, 19.528], [4.318, 2.259, 23.366], [3.178, 9.297, 19.781], [9.608, 7.499, 21.427], [4.357, 7.504, 21.406], [5.93, 0.566, 17.784], [4.693, 8.162, 15.002], [8.2, 5.755, 21.911], [3.2, 2.182, 19.627], [8.199, 2.255, 21.91], [0.367, 7.5, 23.005], [7.085, 7.507, 21.615], [5.607, 0.507, 22.998], [4.316, 9.257, 23.362], [2.155, 1.354, 13.875], [0.368, 3.999, 23.005], [1.828, 0.499, 21.605], [4.356, 4.003, 21.41], [0.446, 2.202, 19.398], [0.691, 10.764, 17.61], [8.474, 5.837, 19.783], [5.609, 4.006, 22.998], [5.978, 6.218, 14.025], [7.67, 5.824, 16.081], [6.756, 5.757, 23.428], [5.717, 2.356, 19.464], [1.831, 4.003, 21.608], [9.572, 9.256, 23.382], [7.194, 2.302, 18.079], [9.356, 1.5, 14.945], [1.518, 2.249, 23.423], [3.203, 7.531, 17.836], [5.609, 7.507, 22.995], [5.71, 5.746, 19.564], [8.579, 7.537, 17.781], [4.612, 7.485, 19.303], [7.217, 5.786, 18.152], [0.672, 7.521, 17.613], [2.948, 2.252, 21.891], [6.759, 2.258, 23.433], [7.081, 0.509, 21.616], [4.552, 4.05, 19.249], [6.756, 9.258, 23.429], [2.947, 5.754, 21.89], [4.542, 0.56, 19.303], [1.828, 7.502, 21.604], [8.199, 9.258, 21.909], [8.469, 9.258, 19.771], [0.501, 5.798, 19.513], [3.193, 5.762, 19.738], [4.355, 0.505, 21.41], [9.576, 2.249, 23.379], [9.607, 0.496, 21.424], [9.864, 7.51, 19.357], [7.169, 9.285, 18.153], [0.507, 9.219, 19.601], [6.052, 4.443, 15.351], [3.208, 4.113, 17.758], [1.892, 2.328, 17.823], [9.541, 7.624, 12.875], [4.85, 10.071, 16.006], [1.974, 4.994, 13.258], [9.962, 10.245, 15.853], [6.938, 1.168, 13.831], [3.856, 5.449, 15.049], [6.038, 7.514, 17.786], [9.609, 5.667, 13.896], [2.297, 3.092, 15.08], [8.556, 0.466, 17.742], [1.452, 5.614, 15.837], [9.875, 6.352, 16.023], [7.077, 2.506, 16.003], [7.326, 10.12, 11.9], [7.11, 7.762, 15.077], [8.421, 4.008, 17.988]]}, "run_times": ["melt and quench of 2 cells with the learned potential PET-MAD, 64 runs (164 atoms): 2,050 to 5,884 s each on 4 vCPUs (AMD EPYC, Intel Xeon).", "r²SCAN relaxation in VASP, 128 runs (164 atoms): 921 to 14,231 s each on 16 vCPUs (AMD EPYC, Intel Xeon).", "HSE06 single point in VASP, 4 runs (164 atoms): 1,206 to 1,840 s each on 16 vCPUs (AMD EPYC)."]}